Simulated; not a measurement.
{"property": "core-level binding energies and their shifts (XPS)", "surface": "bare Rh(111)", "species": "SiMe2Cl2 (dichlorodimethylsilane), adsorbed whole. 2 of its Cl are each bonded to 1 Rh of the surface.", "structure_from": "r²SCAN+rVV10 in our DFT code relaxed it, after a search with a learned potential. It's the lowest structure found in which the adsorbate stays whole, but the search also met a lower product of a reaction. In that functional it lies at -0.88 eV from the clean slab and the free adsorbate.", "series": ["Core levels after adsorption of the methylchlorosilanes on bare Rh(111), changing the number of Cl", "Core levels after adsorption of SiMe2Cl2 on the close-packed faces of bare metals, changing the metal"], "slab": "The slab was cut from the bulk crystal, with 4 atomic layers. The lowest 2 are held at the bulk's places. Here its cell has 64 Rh, Si, 2 C, 6 H and 2 Cl in all, on 0.99 nm², which makes 1.01 of the added species per nm².", "definition": "A binding energy is the energy that takes one electron out of that atom's core shell, with the other electrons relaxed and the nuclei held, as in the main line of an X-ray photoelectron spectrum (XPS). It counts from the Fermi level. For a shift from a gas, the clean face's work function is added. A shift is this line less the other, so that a positive one is a higher binding energy. Its initial-state part is the change in the depth of the shell's Kohn–Sham level without a hole, and its final-state part is the rest, which is negative where the hole is better screened. Satellites, multiplets and vibrations are left out.", "method": "Plane-wave PAW DFT in VASP 6.6.1, in r²SCAN, RPBE and PBEsol, all on that one structure, with a cutoff of 450 eV, real-space projectors, Gaussian smearing of 0.15 eV, a Γ-centred 3×3 mesh, and the Coulomb kernel cut off across the vacuum. The PAW files are Rh, Si_GW, C, H and Cl_GW. Each energy is the difference of two self-consistent total energies, with and without the hole (ΔSCF). The hole is spherical and has no spin, and the rest of the core is frozen. The runs have no spin. The electron goes to the Fermi level. Our own classical correction, for a charge and its mirror image with the calculated dipole, takes out the repulsion of the hole's periodic images. Charges are Bader's, from critic2, and count the hole's own. They're only a rough guide to a shift, since a hole makes its atom's basin swell, and the border between two atoms of one element moves easily. So a species' gain of Bader electrons overstates what the hole draws from the slab, most of all where its atom is bonded to the surface. A bond here is a distance within about 0.4 Å of the sum of two covalent radii.", "scale": "The calculation gives only differences, so each functional is made to match one measured line of each element, which no shift depends on: Si 2p3/2 at 107.1 eV in SiH4 gas (our estimate from the 107.3 eV that Ozaki et al., 2016 give for Si 2p, which we take for the doublet's centre); Cl 2p3/2 at 207.39 eV in HCl gas (as given by Beach, 1985); C 1s at 290.84 eV in CH4 gas (as given by Wang and Chong, 2025); Rh 3d5/2 at 307.2 eV from the Fermi level in rhodium (as given by the X-Ray Data Booklet).", "known_errors": "Our lab check was on faces of metals, clean and with atoms or small molecules. r²SCAN missed 19 measured shifts of the substrate's own top atoms by 0.07 eV on average, or 20% of their mean size (RPBE by 0.06 eV and PBEsol by 0.06 eV), and by 0.1 at most, and had the right sign in 15 of the 15 of 0.2 eV or more. It missed 34 binding energies by 0.20 eV on average, or 0.05% (RPBE by 0.26 eV and PBEsol by 0.27 eV), and by 0.7 at most. In a change of those from one species or surface to another it missed by 0.29 eV, or 23% of the changes' mean size. That met our own marks. It had no case like this one, with such a species on this sort of substrate, so these values' errors may be larger. On the molecules by which we chose the PAW files, r²SCAN's shifts differed on average from those of all-electron PySCF, whose whole core relaxes, by 0.18 eV for Si (7%; 6 molecules; 0.11 eV in the final-state part alone), 0.09 eV for Cl (3%; 7 molecules; 0.03 eV in the final-state part alone) and 0.05 eV for C (1%; 10 molecules; 0.03 eV in the final-state part alone). No all-electron calculation has tested the frozen core of Rh. In tests on Al, Cu or Ru, a line moved by 0.02 eV on average and 0.07 at most with the holes twice as far apart, at the same coverage (6 holes, in PBEsol); by 0.01 eV on average and 0.02 at most with a finer k-mesh (6 holes, in PBEsol); by 0.04 eV on average and 0.14 at most with a cutoff of 600 eV and exact projectors (6 holes, in r²SCAN). At the top of a tall species the holes' distance moved one by 0.11 eV. No thicker slab of a metal was tested. No shift of a surface species from a free molecule was checked against measurements, and such a one also has the error of the face's vacuum level. The lines are for this coverage, and include the field of the species in the other cells. In three PBEsol tests outside metals, a quarter of the coverage moved a line by 0.14 to 0.37 eV, or 14 to 27% of the species' change to the vacuum level. A line also depends on its structure: bonds 0.02 Å shorter moved one molecule's Hf 4f by 0.22 eV.", "substrate": {"about": "Its own lines are of a hole in a supercell of 64 atoms of the bulk crystal, at the slab's calculated lattice. The scales' crystals have lattices of their own, so even a pure metal's line can differ a little from the one that sets its scale.", "binding_energy_eV": {"Rh 3d5/2": {"r²SCAN": 307.22, "RPBE": 307.22, "PBEsol": 307.22}}, "clean_face's_work_function_eV": {"r²SCAN": 5.14, "RPBE": 4.97, "PBEsol": 5.29}, "work_function_with_the_species_in_r²SCAN_eV": 3.62}, "lines": [{"line": "Si 2p3/2", "atom": "Si1", "which_is": "Si in SiMe2Cl2, bonded to 2 C and 2 Cl", "atoms_like_it_with_itself": 1, "bond_lengths_ang": {"C": [1.84, 1.85], "Cl": [2.08, 2.08]}, "height_over_the_clean_face's_outermost_heavy_atom_ang": 3.6, "binding_energy_eV": {"r²SCAN": 102.28, "RPBE": 102.09, "PBEsol": 101.99}, "shifts": [{"from": "free SiMe2Cl2's Si bonded to 2 C and 2 Cl", "eV": {"r²SCAN": -0.65, "RPBE": -0.84, "PBEsol": -0.7}, "initial-state_part_in_r²SCAN_eV": 1.54, "final-state_part_in_r²SCAN_eV": -2.19}], "in_r²SCAN": {"bader_charge_without_and_with_the_hole_e": [2.8, 1.85], "species'_gain_of_bader_electrons_with_the_hole": 0.6, "correction_for_the_hole's_images_already_included_eV": -0.06}}, {"line": "Cl 2p3/2", "atom": "Cl2", "which_is": "Cl in SiMe2Cl2, bonded to Si, and to Rh of the surface", "atoms_like_it_with_itself": 2, "bond_lengths_ang": {"Si": [2.08], "surface Rh": [2.6]}, "height_over_the_clean_face's_outermost_heavy_atom_ang": 2.6, "binding_energy_eV": {"r²SCAN": 200.16, "RPBE": 200.09, "PBEsol": 199.98}, "shifts": [{"from": "free SiMe2Cl2's Cl bonded to Si", "eV": {"r²SCAN": -0.52, "RPBE": -0.68, "PBEsol": -0.54}, "initial-state_part_in_r²SCAN_eV": 1.95, "final-state_part_in_r²SCAN_eV": -2.47}], "in_r²SCAN": {"bader_charge_without_and_with_the_hole_e": [-0.73, -0.11], "species'_gain_of_bader_electrons_with_the_hole": 0.4, "correction_for_the_hole's_images_already_included_eV": -0.05}}, {"line": "C 1s", "atom": "C3", "which_is": "C in SiMe2Cl2, bonded to 3 H and Si", "atoms_like_it_with_itself": 2, "bond_lengths_ang": {"H": [1.09, 1.09, 1.1], "Si": [1.84]}, "height_over_the_clean_face's_outermost_heavy_atom_ang": 3.5, "doubt": "With a hole in every cell the work function is under 2 eV, so the species probably draws too many electrons. In one such test, putting the holes twice as far apart cut those by 30%, and the line by 0.11 eV.", "binding_energy_eV": {"r²SCAN": 284.61, "RPBE": 284.59, "PBEsol": 284.46}, "shifts": [{"from": "free SiMe2Cl2's C bonded to 3 H and Si", "eV": {"r²SCAN": -0.78, "RPBE": -0.92, "PBEsol": -0.82}, "initial-state_part_in_r²SCAN_eV": 1.26, "final-state_part_in_r²SCAN_eV": -2.04}], "in_r²SCAN": {"bader_charge_without_and_with_the_hole_e": [-0.79, -1.48], "species'_gain_of_bader_electrons_with_the_hole": 0.38, "range_of_the_like_atoms'_initial-state_shifts_from_this_one_eV": [0.0, 0.23], "correction_for_the_hole's_images_already_included_eV": -0.11}}, {"line": "Rh 3d5/2", "atom": "Rh4", "which_is": "surface Rh bonded to 9 Rh, and to Cl of the species", "atoms_like_it_with_itself": 2, "bond_lengths_ang": {"Rh": "2.68 to 2.71", "species Cl": [2.6]}, "height_over_the_clean_face's_outermost_heavy_atom_ang": 0.1, "binding_energy_eV": {"r²SCAN": 306.84, "RPBE": 306.82, "PBEsol": 306.84}, "shifts": [{"from": "the substrate's own line", "eV": {"r²SCAN": -0.38, "RPBE": -0.4, "PBEsol": -0.38}, "initial-state_part_in_r²SCAN_eV": -0.43, "final-state_part_in_r²SCAN_eV": 0.05}], "in_r²SCAN": {"bader_charge_without_and_with_the_hole_e": [0.02, -0.1], "correction_for_the_hole's_images_already_included_eV": 0.0}}], "agreement_of_the_functionals": {"shifts_whose_sign_they_agree_on": 4, "shifts_whose_sign_they_disagree_on": 0, "their_mean_span": "0.13 eV, or 22% of the shifts' mean size"}, "clean_face's_top_atoms'_binding_energies_in_r²SCAN_eV": ["Rh bonded to 9 Rh, 0.0 Å deep: 306.79", "Rh bonded to 12 Rh, 2.2 Å deep: 307.41"], "structure": {"about": "In Å, with z along the outward normal. The atoms with lines are numbered, and the rest of the species and the slab's nearest atoms follow.", "cell_ang": [[10.714, 0.0, 0.0], [-5.357, 9.279, 0.0], [0.0, 0.0, 23.0]], "atoms": ["Si1 0.00 0.00 0.00", "Cl2 1.67 0.80 -0.96", "C3 0.00 -1.83 -0.13", "Rh4 -1.35 0.67 -3.54", "C 0.00 0.68 1.72", "H -0.89 0.33 2.26", "H 0.88 0.34 2.26", "H -0.01 1.77 1.70", "H 0.89 -2.24 0.35", "H 0.01 -2.16 -1.18", "H -0.89 -2.25 0.35", "Cl -1.67 0.79 -0.97", "Rh 0.01 -1.67 -3.62", "Rh 1.37 0.67 -3.55", "Rh -4.03 0.67 -3.62", "Rh 0.01 1.44 -5.73", "Rh -1.33 -0.87 -5.75", "Rh -2.66 1.44 -5.76", "Rh -2.68 -1.66 -3.62", "Rh -2.68 3.01 -3.62", "Rh 0.01 3.02 -3.62", "Rh -1.33 -3.97 -3.61", "Rh -4.01 5.31 -3.61", "Rh -6.67 0.67 -3.62"]}, "run_times": ["the ground state of a slab in VASP, in PBEsol and then RPBE and then r²SCAN (75 atoms): 1,968 s on 16 vCPUs (Intel Xeon).", "a core hole of a slab in VASP, in PBEsol and then RPBE and then r²SCAN, 4 runs (75 atoms): 1,880 to 2,341 s each on 16 vCPUs (Intel Xeon)."]}